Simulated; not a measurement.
{"formula": "Cs2Np2O7", "space_group": "Pbam", "property": "magnetic ordering temperature, exchange couplings and magnons", "method": {"name": "r²SCAN+U (U = 1 eV on Np) fit to collinear orders' energies, with a classical Monte Carlo", "program": "The DFT code and UppASD 6.0.2", "known_error": "Our tests had too few crystals with such spins to give its error."}, "notes": ["The couplings are from the energies of collinear orders, with the relaxed crystal held. 14 runs were made, in cells of up to 44 atoms. The k-meshes have 12 to 24 points.", "The Curie–Weiss temperature is much rougher than an ordering temperature, and can have the wrong sign where couplings compete.", "With the same couplings, quantum spins S would have mean-field and Curie–Weiss temperatures (S + 1)/S times as large as these classical ones.", "With a U the couplings and magnons may still be too strong. Classical spins order too low, which can hide that in the temperature.", "The remaining notes are on the crystal's structure and ground state.", "The ground state's moments on neptunium are the spins alone, without the orbital moments that spin–orbit coupling brings. The real moments on neptunium, and their order, may be quite different, or they may vanish.", "With spin–orbit coupling a gap in r²SCAN+U is usually too narrow, so it needn't be nearer the real one than the gap without.", "r²SCAN+U can choose the wrong magnetic order, or give one to a crystal that really has none."], "caution": "Some of these results are doubtful; see the notes after them.", "structure": {"cell": {"a": 7.08, "b": 14.184, "c": 4.229}, "sites": [["Cs", "4g", 0.1363, 0.1757, 0], ["Np", "4h", 0.2175, 0.4466, 0.5], ["O", "2b", 0, 0, 0.5], ["O", "4g", 0.2192, 0.4457, 0], ["O", "4h", 0.1118, 0.5732, 0.5], ["O", "4h", 0.2043, 0.8217, 0.5]], "relaxed_in": "r²SCAN+U (U = 1 eV on Np)", "starting_structure": "a guess, made by putting other elements into another crystal's structure, and relaxing or resizing it with learned potentials"}, "values": {"neel_temperature_K": null}, "ground_state": {"method": "r²SCAN+U", "program": "dft", "energy_above_hull_meV_per_atom": 6, "magnetic_order": "antiferromagnetic"}, "notes_on_the_results": {"notes": ["Because of the f moments of Np, none of the figures below is given as a value.", "They are fitted to E = −Σ J e·e over pairs of unit vectors, so a positive J favours parallel spins. There are 7 couplings, out to 7.1 Å, which take in those of longer bonds. Of the couplings, 4 are too small to tell from none, and taken as none. The fit misses the energies by 0.03 meV per spin, where those energies span 15 meV per spin. The spins are Np 1.0 μB, by the orders' net moments. Spin–orbit coupling is left out, and the functional describes the f moments of Np badly, so what follows may be far from the truth.", "The chief couplings in meV, each with the first atom's number of such neighbours and how their spins lie: Np–Np −2.84 (1 at 3.43 Å, opposed), −5.19 (2 at 4.23 Å, opposed), −2.19 (1 at 4.28 Å, opposed).", "All of one atom's couplings add up to: Np +15.4 meV. In such a sum each counts as positive where it favours this order. In the model, parallel spins lie 15 meV per spin above this order, with the structure held.", "In the model this order is stable against every small turn, so no spiral, canting or other order lies lower.", "In a classical Monte Carlo (UppASD) it orders at 24 K, against 60 K in mean field. In one direction its order has next to no stiffness, since its layers or chains are hardly coupled or since couplings cancel, and a lone layer or chain of such spins never quite orders. So the Monte Carlo's figure is only an estimate: the temperature at which the order spreads across the finite sample that was simulated, or across one of its layers. Whether and where the real crystal orders would depend on its anisotropy and on quantum fluctuations, which are left out. The Curie–Weiss temperature is −60 K for these classical spins.", "Magnons, by UppASD's linear spin-wave theory without anisotropy: their band is 31 meV wide, and long waves travel at 16 km/s in the fastest direction. The long waves' speed in the slowest direction couldn't be settled.", "The remaining notes are on the crystal's structure and ground state.", "The crystal lies 6 meV per atom above another structure of this formula, one built by analogy with a form of Cs₂U₂O₇, in space group C2/m.", "The ground state's band edges weren't searched for again with spin–orbit coupling, so its gap with that may be too wide."]}, "run_times": {"this_property": ["r²SCAN+U single point, 10 runs (44 atoms, spin-polarised): from 28 s to 2.1 min (both of those: 18 k-points) on 16 vCPUs, summing to 13 min.", "r²SCAN+U single point, 4 runs (22 atoms, 24 k-points, spin-polarised): 1.7 to 3.4 min each on 4 vCPUs (Intel Xeon), summing to 10 min.", "UppASD, classical Heisenberg Monte Carlo temperature scan with the model's ground state and spin waves (8 spins and 16 couplings per cell, supercells of some thousands of spins): 50 s on 16 vCPUs (AMD EPYC).", "Together these used 4.3 vCPU-hours."]}}